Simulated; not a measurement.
{"material": "amorphous Hf₆₂Si₂₆Y₁₂ oxynitride with 40% N", "family": "amorphous high-κ oxides", "design": {"base": "Hf", "second": "Si", "second_percent": 26, "third": "Y", "third_percent": 12, "fourth": null, "fourth_percent": 0, "nitrogen": 40}, "nominal_atomic_percent": {"Hf": 23.69, "N": 24.71, "O": 37.07, "Si": 9.94, "Y": 4.59}, "method": "The learned potential PET-MAD-S 1.6 cooled 6 melts of about 99 atoms (starting temperature 4300 to 4500 K) at 94 to 99 K/ps, with its pressure corrected to DFT's, to 45% of their starting temperature, and then to 300 K in a few ps. r²SCAN+rVV10 then relaxed each glass's atoms and volume at 0 K. Springs kept the hot anions from pairing. So fast a quench leaves more disorder than a real glass has, and the composition may really crystallise or unmix. VASP then calculated the cells in r²SCAN+rVV10 at one k-point, without spin. A cell counts as relaxed if no force is over 0.15 eV/Å. A learned potential proposes how the ions follow a strain or a field, and directions in which it slides are pinned. That can leave one cell's modulus a fifth too high. The moduli are Voigt's averages, an upper bound. Neighbours are counted within 1.32 times the cation's usual distance to its three nearest anions, and their means are over the cations. The mean bond length averages each kind of bond's median. The formation energy is from the elements' crystals and molecules, whose runs had their own cutoff and k-meshes, with no correction. The electrons' responses are plain r²SCAN's. The spectrum is of independent electrons on a finer mesh, with the empty bands raised by HSE06's shift. Tauc's line is fitted where α is 30,000 to 200,000 per cm, and no gap is given where it ends well below the cells' lowest transitions. The index is at 633 nm, from ε∞ in a finite field, with that spectrum's dispersion.", "check_against_measurements": {"summary": "Against measurements on dense films and bulk glasses of oxides and oxynitrides, this method's mean error, and its root-mean-square error in a change, were: density 1% low and 5% (45 cases); Young's modulus 18% low and 21% (29 cases); index 1% high and 3% (34 cases); dielectric constant κ 3% low and 37% (76 cases); Tauc gap 13% low and 23% (31 cases, and 1 with no value). Over amorphous materials of all sorts, they were 1% high and 2% for 50 bond lengths, and 1% high and 13% for 53 coordination numbers. No formation energy or thermal conductivity was compared.", "properties": {"density": {"bar": "met", "least_change_taken_as_resolved": "12%"}, "Young's modulus": {"bar": "missed, with an error in a change of 21% (23% among films), against a bar of 11% and 64% for predicting no change", "least_change_taken_as_resolved": "26%"}, "refractive index": {"bar": "missed, with an error in a change of 4.1% among films, against a bar of 3.5% and 19% for predicting no change", "least_change_taken_as_resolved": "7%"}, "dielectric constant κ": {"bar": "missed, with an error in a change of 37% (45% among films), against a bar of 15% and 90% for predicting no change", "least_change_taken_as_resolved": "57%"}, "Tauc gap": {"bar": "missed, with an error in a change of 23%, against a bar of 9% and 39% for predicting no change", "least_change_taken_as_resolved": "26%"}, "mean bond length": {"bar": "missed, with an error in a change of 2.7% among films, against a bar of 2% and 22% for predicting no change", "least_change_taken_as_resolved": "4%"}, "mean coordination number": {"bar": "missed, with an error in a change of 13% (15% among films), against a bar of 10% and 69% for predicting no change", "least_change_taken_as_resolved": "17%"}}}, "density_g_per_cm3": {"mean": 7.714, "standard_error": 0.048, "cells": 6}, "youngs_modulus_gpa": {"mean": 145.862, "standard_error": 7.365, "cells": 6}, "refractive_index": {"mean": 2.219, "standard_error": 0.009, "cells": 4}, "static_dielectric_constant": {"mean": 17.366, "standard_error": 0.417, "cells": 4}, "tauc_gap_ev": {"mean": 3.743, "standard_error": 0.043, "cells": 4}, "mean_coordination": {"mean": 5.493, "standard_error": 0.022, "cells": 6}, "mean_bond_length_angstrom": {"mean": 2.082, "standard_error": 0.005, "cells": 6}, "formation_energy_ev_per_atom": {"mean": -2.707, "standard_error": 0.006, "cells": 6}, "reuss_lower_bound_on_youngs_modulus_gpa": 129.757, "neighbours": {"Hf": {"N": {"number": 2.61, "median_distance_angstrom": 2.158}, "O": {"number": 3.305, "median_distance_angstrom": 2.114}}, "N": {"Hf": {"number": 2.503, "median_distance_angstrom": 2.158}, "Si": {"number": 0.85, "median_distance_angstrom": 1.719}, "Y": {"number": 0.449, "median_distance_angstrom": 2.45}}, "O": {"Hf": {"number": 2.118, "median_distance_angstrom": 2.114}, "Si": {"number": 0.509, "median_distance_angstrom": 1.656}, "Y": {"number": 0.5, "median_distance_angstrom": 2.315}}, "Si": {"N": {"number": 2.119, "median_distance_angstrom": 1.719}, "O": {"number": 1.898, "median_distance_angstrom": 1.656}}, "Y": {"N": {"number": 2.444, "median_distance_angstrom": 2.45}, "O": {"number": 4.074, "median_distance_angstrom": 2.315}}}, "spectrum": {"note": "Near and below the gap it includes the defect states that so fast a quench leaves.", "photon_energy_ev": [2.7, 3.2, 3.7, 4.2, 4.7, 5.2, 5.7, 6.2, 6.7], "epsilon_2": [0.0, 0.0, 0.101, 0.343, 1.124, 2.235, 3.135, 3.846, 4.478]}, "notes_on_the_results": {"remarks": ["HSE06's highest filled and lowest empty levels at Γ, which may be a defect's, lie 3.70, 3.55, 3.64, 3.70 eV apart in the cells. It puts the six levels on each side of the gap 0.86 eV further apart, on average, than r²SCAN does.", "Tauc's line is fitted to the cells' mean r²SCAN spectrum of independent electrons, raised by that much, where α is 30,000 to 200,000 cm⁻¹. α first reaches 10,000 cm⁻¹ at 3.95 eV and 100,000 cm⁻¹ at 4.70 eV.", "The cells' own indices are 2.209, 2.229, 2.201, 2.239, and those cells' mean density is 7.707 g/cm³."]}, "run_times": ["melt and quench on the learned potential PET-MAD-S 1.6 (with VASP's single points, to correct its pressure), 6 runs (97 to 102 atoms): 3,270 to 5,503 s each on 4 vCPUs (AMD EPYC, Intel Xeon).", "r²SCAN+rVV10 relaxation in VASP, 6 runs (97 to 102 atoms): 254 to 967 s each on 16 vCPUs (AMD EPYC, Intel Xeon).", "r²SCAN response to a field in VASP, 4 runs (97 to 102 atoms): 929 to 1,599 s each on 16 vCPUs (AMD EPYC, Intel Xeon).", "r²SCAN+rVV10 force constants in VASP, 4 runs (97 to 102 atoms): 465 to 787 s each on 16 vCPUs (AMD EPYC, Intel Xeon).", "r²SCAN+rVV10 elastic constants in VASP, 6 runs (97 to 102 atoms): 1,054 to 1,456 s each on 16 vCPUs (AMD EPYC, Intel Xeon).", "HSE06 levels in VASP, 4 runs (97 to 102 atoms): 215 to 298 s each on 16 vCPUs (AMD EPYC, Intel Xeon).", "r²SCAN optical spectrum in VASP, 4 runs (97 to 102 atoms): 656 to 889 s each on 16 vCPUs (Intel Xeon)."]}